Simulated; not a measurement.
{"material": "amorphous SiO₂/largely crystalline HfO₂ with an oxide layer of 75% Ti and 25% Mg", "family": "dipole layers between amorphous silica and largely crystalline hafnia", "design": {"dopant": "Mg", "codopant": "Ti", "share": 75}, "added_cations_1e14_per_cm2": {"Mg": 1.81, "Ti": 5.44}, "method": "Learned potentials made this structure. NEP89 quenched the two films, and PET-MAD relaxed them, and then, with every mass set to 25 u, melted the middle of the stack at 5000 K, held it at 3200 K for 4.5 ps, cooled it to 1400 K in 9 ps and then to 100 K, and relaxed it. r²SCAN at 500 eV (PAW, Γ point, dipole correction) then relaxed it for up to 12 steps, towards 0.12 eV/Å. Atoms tagged 0 stayed where the potentials put them, and those tagged 2 moved as one body. The undoped stacks' and crystalline oxides' values were calculated beforehand in the DFT code, with the same PAW files. A threshold shift is the vacuum step of a blank, which is the same stack with a layer of HfO₂, less this stack's.", "check_against_measurements": "This method missed its check: for six elements, differences between mean shifts were 0.32 V off, where 0.25 was allowed and predicting no change gives 0.44. That supports a large change's direction, and not its size. The other quantities are unchecked. Measured with Ti alone, in other stacks: about +0.25 V for 1 nm of its oxide (Maeng et al., Applied Physics Letters 96, 082905, 2010).", "limits": "There is no silicon channel, gate metal or fixed charge, and the layer was put at the interface by hand. The potentials have no explicit long-range electrostatics. PET-MAD's energies favour large dipoles more than r²SCAN's do, so it probably exaggerates differences between layers. The slab's free faces can set its gap. The melt's height is fixed by an assumed volume for each oxide, which the added thickness mostly repeats.", "note": "This is one small glass. Its step scatters from glass to glass by 0.6 to 1.2 V, depending on the layer, so only the mean of many is a prediction. A state's shares are as the DFT code divides it among the atoms, and another division would give other shares.", "zero_of_the_shifts": "The blank only adds HfO₂ to HfO₂, which should shift nothing, yet its vacuum step lies 0.26 ± 0.05 V from that of the stack with no layer, for an unknown cause. So the zero of these shifts is unsure by about that much, and those from the blank were mostly more negative than the measured ones. This layer's mean shift is negative from the blank and positive from the stack with no layer, so the calculation doesn't show which way it moves a threshold.", "threshold_shift_of_all_cells_V": {"mean": -0.209, "standard_error": 0.064, "cells": 125, "mean_from_the_stack_with_no_layer": 0.057}, "r2SCAN": {"vacuum_step_hafnia_less_silica_eV": -1.517, "slab_gap_eV": 2.964, "highest_filled_state_shares": {"O": 0.95, "Si": 0.0, "Hf": 0.05, "Ti": 0.0, "Mg": 0.0}, "lowest_empty_state_shares": {"O": 0.19, "Si": 0.0, "Hf": 0.03, "Ti": 0.77, "Mg": 0.0}, "threshold_shift_V": 0.491, "largest_force_left_eV_per_angstrom": 0.114, "dopants": {"Mg": {"effective_coordination_number": 4.83, "oxygen_bond_angstrom": 2.059, "share_of_its_oxygens_on_Si": 0.33, "share_of_its_oxygens_on_Hf": 0.56}, "Ti": {"effective_coordination_number": 4.46, "oxygen_bond_angstrom": 1.869, "share_of_its_oxygens_on_Si": 0.21, "share_of_its_oxygens_on_Hf": 0.62}}, "Si_O_Si_bridges": 44, "oxygens_on_one_Si": 8, "O_O_bonds": 0}, "structure_from_the_learned_potentials": {"cell_angstrom": [10.5, 10.5, 29.0], "elements": "O Si O Si O O O O O O Si O Si O O O O Si O Si O O O Si O O Si O O O O Si Si Si O O Si O Si O O O O O O O Si Si Si O Si O Si Si O Si O O O O Si O Si Si O O O O O O Si O O Hf O O O O O O O Hf O O Hf O O Hf Hf Hf Hf O O O O O Hf O O O O O Hf O Hf Hf Hf O Hf O Hf Hf O O O Hf O Hf Hf O O O O Hf O O O O O O Hf O O Hf O O Hf O O Hf Hf O O O O O Ti O O O Ti O O O Mg O Ti O Ti O Mg Ti O Ti O O", "tags": "1000110001011011010110111001100111110001110011100010011110000100000001001121121222111222111222112121122121211221121121122122122221122211211222111111111111111111111111", "positions_angstrom": [[1.135, 3.035, 10.45], [8.499, 0.38, 6.586], [6.005, 5.307, 8.179], [9.253, 5.872, 7.122], [9.468, 10.235, 12.41], [6.991, 3.55, 10.002], [2.183, 1.842, 8.367], [8.112, 10.235, 8.03], [0.698, 2.908, 6.447], [6.301, 8.993, 9.476], [9.8, 2.844, 7.294], [9.515, 5.48, 11.051], [0.954, 1.794, 9.437], [5.594, 0.103, 7.56], [2.944, 3.27, 12.236], [5.705, 5.625, 15.156], [1.512, 9.627, 8.036], [6.488, 8.168, 10.833], [10.091, 1.973, 8.63], [9.136, 6.774, 10.083], [4.457, 4.105, 10.074], [7.318, 10.379, 5.574], [6.552, 1.015, 9.819], [4.417, 3.602, 11.632], [7.004, 2.886, 14.925], [7.854, 5.862, 6.289], [1.434, 7.113, 6.272], [1.345, 9.354, 12.039], [3.056, 8.622, 9.94], [1.994, 0.681, 6.007], [9.397, 4.352, 7.66], [0.912, 7.799, 11.807], [0.433, 0.163, 11.862], [1.361, 2.986, 12.045], [8.171, 3.993, 12.868], [3.57, 8.422, 12.903], [5.011, 2.874, 6.372], [5.503, 6.865, 6.071], [4.252, 7.87, 6.079], [7.636, 7.072, 10.582], [2.212, 6.87, 11.408], [0.631, 0.476, 10.291], [9.069, 6.907, 8.385], [4.816, 9.271, 5.363], [10.275, 7.818, 10.63], [5.072, 7.417, 11.118], [6.82, 2.172, 10.877], [2.5, 8.381, 8.428], [2.096, 2.129, 6.763], [8.59, 2.023, 6.564], [3.526, 7.868, 11.344], [5.71, 4.23, 5.79], [5.738, 3.947, 9.055], [9.496, 4.884, 12.582], [8.043, 1.77, 11.787], [8.07, 9.721, 13.104], [0.411, 4.084, 12.748], [1.685, 7.072, 7.892], [0.053, 6.23, 6.154], [9.991, 10.393, 6.28], [1.025, 9.971, 6.506], [4.933, 4.699, 12.709], [6.66, 10.376, 8.742], [6.28, 5.552, 6.578], [3.852, 8.416, 7.546], [5.303, 1.534, 5.49], [3.381, 3.003, 6.338], [5.571, 2.79, 7.916], [1.128, 8.597, 5.677], [1.033, 1.486, 12.616], [5.718, 0.02, 5.937], [2.946, 6.941, 5.586], [2.839, 5.085, 18.014], [8.263, 9.656, 17.882], [6.436, 9.265, 21.817], [6.596, 3.006, 18.358], [4.612, 2.575, 19.935], [6.434, 4.019, 21.818], [8.434, 0.734, 16.486], [8.187, 3.692, 23.629], [8.186, 8.944, 23.63], [4.684, 5.133, 22.112], [6.35, 0.132, 17.92], [1.236, 2.548, 19.621], [1.047, 9.21, 17.341], [9.935, 9.267, 21.813], [1.193, 1.25, 23.577], [8.185, 10.381, 22.104], [1.044, 4.012, 18.253], [2.936, 1.212, 19.528], [8.141, 4.429, 18.174], [9.938, 1.292, 21.622], [4.687, 1.25, 23.576], [2.932, 4.02, 21.819], [1.158, 0.355, 15.767], [8.797, 8.26, 19.217], [4.686, 10.38, 22.104], [1.184, 0.141, 20.041], [1.183, 3.69, 23.637], [4.197, 8.28, 15.777], [8.534, 8.549, 14.126], [6.435, 6.543, 21.627], [2.935, 7.796, 23.208], [8.359, 5.324, 19.877], [2.935, 2.543, 23.204], [2.879, 1.597, 16.141], [9.936, 2.546, 23.205], [4.434, 5.315, 20.018], [9.916, 7.462, 14.916], [1.181, 8.943, 23.631], [1.185, 5.131, 22.111], [9.95, 6.728, 19.519], [9.669, 2.078, 14.537], [2.938, 1.296, 21.616], [4.024, 7.943, 18.563], [2.909, 6.599, 19.451], [4.681, 3.69, 23.632], [4.642, 4.022, 18.57], [4.721, 9.401, 17.403], [9.938, 4.015, 21.818], [8.178, 1.253, 23.574], [1.154, 5.399, 19.996], [1.191, 6.503, 23.58], [1.184, 10.383, 22.103], [6.073, 5.445, 17.969], [2.94, 6.546, 21.624], [2.934, 9.271, 21.822], [9.935, 6.542, 21.627], [8.187, 6.502, 23.582], [3.011, 6.007, 14.496], [6.278, 1.356, 19.541], [6.434, 1.293, 21.618], [4.686, 8.94, 23.63], [6.436, 7.794, 23.209], [0.57, 7.364, 13.309], [8.256, 0.515, 19.76], [9.936, 7.798, 23.206], [1.18, 7.777, 18.797], [4.653, 0.06, 19.886], [6.433, 2.545, 23.202], [8.187, 5.132, 22.109], [4.686, 6.5, 23.586], [2.789, 10.392, 17.79], [3.278, 2.503, 17.877], [9.659, 8.57, 16.689], [9.239, 5.784, 13.964], [10.175, 1.344, 19.596], [6.996, 9.128, 12.042], [9.471, 2.873, 18.544], [8.02, 5.735, 16.389], [8.103, 2.191, 13.631], [6.659, 8.337, 17.079], [10.074, 5.387, 17.908], [7.362, 0.408, 13.966], [6.559, 1.102, 15.78], [10.264, 0.221, 18.035], [4.25, 4.719, 14.398], [5.426, 2.333, 11.739], [10.163, 1.418, 16.144], [0.928, 2.774, 16.632], [7.51, 4.806, 14.587], [2.973, 7.804, 14.561], [3.622, 3.194, 15.152], [6.411, 6.554, 16.625], [1.41, 8.08, 15.655], [4.598, 0.583, 16.006]]}, "structure_after_r2SCAN": {"cell_angstrom": [10.5, 10.5, 29.0], "elements": "O Si O Si O O O O O O Si O Si O O O O Si O Si O O O Si O O Si O O O O Si Si Si O O Si O Si O O O O O O O Si Si Si O Si O Si Si O Si O O O O Si O Si Si O O O O O O Si O O Hf O O O O O O O Hf O O Hf O O Hf Hf Hf Hf O O O O O Hf O O O O O Hf O Hf Hf Hf O Hf O Hf Hf O O O Hf O Hf Hf O O O O Hf O O O O O O Hf O O Hf O O Hf O O Hf Hf O O O O O Ti O O O Ti O O O Mg O Ti O Ti O Mg Ti O Ti O O", "tags": "1000110001011011010110111001100111110001110011100010011110000100000001001121121222111222111222112121122121211221121121122122122221122211211222111111111111111111111111", "positions_angstrom": [[1.184, 3.014, 10.434], [8.499, 0.38, 6.586], [6.005, 5.307, 8.179], [9.253, 5.872, 7.122], [9.538, 10.225, 12.428], [7.01, 3.538, 9.972], [2.183, 1.842, 8.367], [8.112, 10.235, 8.03], [0.698, 2.908, 6.447], [6.355, 8.969, 9.455], [9.8, 2.844, 7.294], [9.596, 5.42, 10.932], [0.957, 1.778, 9.427], [5.594, 0.103, 7.56], [3.011, 3.251, 12.236], [5.803, 5.693, 15.042], [1.512, 9.627, 8.036], [6.546, 8.147, 10.81], [10.091, 1.973, 8.63], [9.185, 6.759, 10.058], [4.465, 4.088, 10.069], [7.318, 10.379, 5.574], [6.504, 1.0, 9.825], [4.472, 3.605, 11.628], [7.088, 2.929, 14.811], [7.854, 5.862, 6.289], [1.434, 7.113, 6.272], [1.405, 9.339, 12.004], [3.079, 8.621, 9.929], [1.994, 0.681, 6.007], [9.397, 4.352, 7.66], [0.977, 7.783, 11.777], [0.489, 0.144, 11.845], [1.432, 2.969, 12.018], [8.247, 3.959, 12.725], [3.638, 8.445, 12.842], [5.011, 2.874, 6.372], [5.503, 6.865, 6.071], [4.252, 7.87, 6.079], [7.701, 7.047, 10.609], [2.281, 6.85, 11.392], [0.621, 0.461, 10.275], [9.069, 6.907, 8.385], [4.816, 9.271, 5.363], [10.33, 7.792, 10.613], [5.128, 7.394, 11.081], [6.855, 2.162, 10.845], [2.5, 8.381, 8.428], [2.096, 2.129, 6.763], [8.59, 2.023, 6.564], [3.588, 7.856, 11.306], [5.71, 4.23, 5.79], [5.738, 3.947, 9.055], [9.573, 4.856, 12.47], [8.109, 1.721, 11.701], [8.129, 9.691, 13.079], [0.493, 4.086, 12.703], [1.685, 7.072, 7.892], [0.053, 6.23, 6.154], [9.991, 10.393, 6.28], [1.025, 9.971, 6.506], [4.989, 4.763, 12.639], [6.66, 10.376, 8.742], [6.28, 5.552, 6.578], [3.852, 8.416, 7.546], [5.303, 1.534, 5.49], [3.381, 3.003, 6.338], [5.571, 2.79, 7.916], [1.128, 8.597, 5.677], [1.119, 1.465, 12.58], [5.718, 0.02, 5.937], [2.946, 6.941, 5.586], [3.002, 5.161, 17.825], [8.392, 9.741, 17.729], [6.592, 9.377, 21.63], [6.772, 3.092, 18.184], [4.78, 2.68, 19.766], [6.589, 4.13, 21.631], [8.584, 0.804, 16.344], [8.342, 3.804, 23.442], [8.342, 9.055, 23.443], [4.84, 5.244, 21.925], [6.481, 0.244, 17.725], [1.4, 2.64, 19.413], [1.174, 9.283, 17.201], [10.09, 9.378, 21.627], [1.348, 1.362, 23.39], [8.34, 10.493, 21.917], [1.202, 4.112, 18.059], [3.092, 1.308, 19.348], [8.307, 4.53, 17.981], [10.094, 1.403, 21.436], [4.842, 1.362, 23.389], [3.088, 4.131, 21.632], [1.282, 0.406, 15.603], [8.952, 8.346, 19.058], [4.842, 10.492, 21.918], [1.343, 0.244, 19.86], [1.339, 3.802, 23.45], [4.294, 8.318, 15.665], [8.564, 8.491, 14.085], [6.591, 6.654, 21.44], [3.09, 7.908, 23.021], [8.525, 5.404, 19.683], [3.09, 2.655, 23.017], [3.014, 1.63, 15.991], [10.091, 2.657, 23.018], [4.598, 5.409, 19.821], [9.968, 7.418, 14.872], [1.336, 9.055, 23.444], [1.341, 5.242, 21.924], [10.106, 6.816, 19.341], [9.774, 2.154, 14.405], [3.093, 1.408, 21.43], [4.156, 8.031, 18.412], [3.061, 6.672, 19.272], [4.836, 3.802, 23.445], [4.815, 4.101, 18.392], [4.855, 9.478, 17.246], [10.094, 4.127, 21.631], [8.334, 1.365, 23.387], [1.3, 5.473, 19.801], [1.347, 6.614, 23.394], [1.34, 10.494, 21.916], [6.281, 5.525, 17.803], [3.095, 6.658, 21.437], [3.089, 9.382, 21.635], [10.09, 6.654, 21.44], [8.343, 6.614, 23.395], [3.046, 6.036, 14.459], [6.435, 1.452, 19.36], [6.589, 1.404, 21.431], [4.842, 9.051, 23.443], [6.592, 7.906, 23.022], [0.636, 7.362, 13.279], [8.401, 0.603, 19.587], [10.091, 7.91, 23.019], [1.327, 7.849, 18.647], [4.81, 0.16, 19.706], [6.589, 2.656, 23.015], [8.343, 5.244, 21.922], [4.841, 6.611, 23.399], [2.916, 10.469, 17.624], [3.469, 2.561, 17.701], [9.776, 8.667, 16.56], [9.276, 5.796, 13.799], [10.33, 1.441, 19.417], [7.05, 9.124, 12.007], [9.623, 2.976, 18.39], [8.196, 5.889, 16.182], [8.18, 2.182, 13.533], [6.781, 8.426, 16.934], [10.232, 5.496, 17.688], [7.437, 0.403, 13.916], [6.669, 1.159, 15.689], [10.415, 0.319, 17.88], [4.324, 4.796, 14.331], [5.507, 2.362, 11.767], [10.308, 1.484, 15.99], [1.086, 2.837, 16.469], [7.545, 4.842, 14.391], [3.04, 7.835, 14.494], [3.78, 3.248, 15.057], [6.571, 6.65, 16.46], [1.486, 8.096, 15.568], [4.712, 0.61, 15.826]]}, "run_times": ["melt and quench of 2 cells with the learned potential PET-MAD, 64 runs (166 atoms): 2,293 to 5,733 s each on 4 vCPUs (AMD EPYC, Intel Xeon).", "r²SCAN relaxation, 127 runs (166 atoms): 90 to 1,188 s each on 16 vCPUs (AMD EPYC, Intel Xeon).", "HSE06 single point, 4 runs (166 atoms): 429 to 590 s each on 16 vCPUs (AMD EPYC)."]}